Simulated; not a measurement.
{"step": "TiCpCl3* → TiCpCl2* + Cl*", "covered_by": "I*, 7 in the cell, or 5.1 a nm²", "abbreviations": {"Cp": "cyclopentadienyl, C5H5"}, "face": "C54-TiSi₂(111)", "about": "Part of a network of reactions for the thermal atomic layer deposition of TiSi2 on itself. The slab was cut from the crystal at rev-vdW-DF2's lattice (a = 4.805, b = 8.267, c = 8.541 Å), and is 6.9 Å thick, with its lowest 42% of atoms held and Si outermost. In rev-vdW-DF2 it had the lowest surface energy of 26 endings of 9 low-index faces that aren't polar, each in its smallest cell, at chemical potentials midway between those of the film's equilibria with its two neighbouring solids. In rev-vdW-DF2's tests of this slab with Cl, CO and an adatom, a finer k-mesh than the energies' moved an energy of adsorption by up to 0.01 eV (1.1%), a wider cell (where the site was the same) by 0.006 eV (0.5%), and more held layers by 0.04 eV (3.5%), where the percentages are of those energies' mean size. The film is taken to be this form of the crystal, though it may grow in another, or be amorphous.", "method": "Plane-wave PAW DFT in our DFT code. rev-vdW-DF2 made the structures and vibrations, from starts that learned potentials proposed, and r²SCAN+rVV10, optB88-vdW and RPBE are single points on those structures. optB88-vdW is close kin to rev-vdW-DF2, so their agreement shows little. RPBE has no dispersion, so it binds large fragments too weakly, to the slab and to each other. A star marks what is adsorbed. Energies are electronic, with no zero-point energy unless they say so. PET-MAD ran with D3 dispersion. The slab is Ti24Si48, with its lowest 30 atoms held, in a cell of 1.36 nm² by 27.5 Å, with a dipole correction. Its k-mesh is 2×2 shifted for structures and 3×3 for energies, which are extrapolated from a Gaussian smearing of 0.2 eV. Each energy had a search for lower electronic states. rev-vdW-DF2's also tested for a magnet, and the other methods have spin only where it found one. In a bond or a structure the slab's atoms are marked (s) and the layer's (l), and z is from the slab's highest atom under the layer alone. Atoms count as bonded within 1.22 times the sum of their covalent radii plus 0.1 Å, and hollows of different stacking aren't told apart. Wavenumbers are with the slab held still, so by the reduced mass the stretch of a bond to one of its atoms is too low, by up to about half where that atom is much the lighter. The layer is held still too, so the stretch of a heavy atom's bond to one of its light atoms can be several times too low. The layer's copies are spectators, and whatever the equation names is added to them. Every structure has that same count, which stay whole on the slab but are arranged anew, and its energy is taken against the layer alone, as its own search arranged it, which needn't be the lowest way. What is added can squeeze the spectators into the rest of a small cell, which can cost more than on a wide face at this coverage. Only a metal atom that is added, bare or in a complex, may bond to spectators, and not if one of its ligands is their like. Any other bond to one counts as another species, and so as another step. Whether such a layer would form, or last at a process's temperature, isn't tested here. Each reactant and product is at its lowest found, in a cell of its own with the whole layer. But TiCpCl3* was sought by landing the free molecule, so a lower form may lie behind a barrier. A path may pass through such a form, and the values still count from the given one.", "the_layer_alone_in_rev-vdW-DF2": {"copies_by_their_bonds": {"I to 1 Si and 1 Ti": 6, "I to 1 Si": 1}}, "search": "The learned potential PET-MAD began 18 scans and 40 guesses with the bonds half made, tried tops in 128 further arrangements of the spectators, and refined the lowest. DFT tried 3 of its lowest paths, and a lower one may exist. Moves between sites, of the spectators too, are taken to be faster than the step.", "known_errors": ["Against 15 barriers of small molecules on Ru, Rh, Ir and NiAl, derived from measurements (three are those of functionals that match molecular beams, one of them RPBE), the mean absolute error was 0.41 eV (46% of the mean size) in rev-vdW-DF2, 0.50 (55%) in r²SCAN+rVV10, 0.35 (39%) in optB88-vdW and 0.16 (18%) in RPBE. On average rev-vdW-DF2 put the 7 from the gas 0.56 eV (77%) too low, the 5 splittings on the surface 0.29 eV (31%) too low and the 3 recombinations 0.28 eV (22%) too high. In rev-vdW-DF2, 29 differences between them of over 0.2 eV (0.87 on average) were 58% off, and 86% had the right sign. So rev-vdW-DF2 missed our pass mark (0.2 eV and 25%, with differences under 50% off and 85% right in sign). RPBE met it. Trends between faces are barely tested. No measured case had a halogen, a precursor or a large ligand, or was on Mo or a silicide.", "In all 26 whole reactions that were checked against tabulated enthalpies (of metal halides, carbonyls and RuO₄), all four methods put the way from the gaseous precursor to the film too far uphill, by a mean 1.6 to 1.9 eV a molecule (47% to 57% of the mean size). Their spread doesn't show this error, and how it's shared among the steps is unknown.", "That check is of clean faces. Among spectators only two values were checked, water's binding among O on Ru and CO's barrier to burning among O on Rh (with 0.44 of a layer, against the measured 0.5), and the mean absolute error was 0.18 eV (20% of the mean size) in rev-vdW-DF2, 0.33 (37%) in r²SCAN+rVV10, 0.18 (21%) in optB88-vdW and 0.27 (30%) in RPBE. These are too few for a pass.", "A lower arrangement may exist. A fragment that is no step's reactant has seldom had such a start.", "Of 161 random states and tops on covered faces, a search twice as long from another seed found one lower by over 0.1 eV for 29 (18%), by 1.12 eV at most, and only a higher one for 25. It found one for 1 of the 2 that had none.", "In 14 random cases with no spin in the narrower cells, VASP's r²SCAN+rVV10 gave the saddles' heights over their two ends within 0.008 eV of this program's on average (1.0% of their mean size), and 0.04 eV at worst."], "outcome": "The top is a saddle that was converged on DFT's forces, with a negative curvature along its mode. DFT relaxations from its two sides gave the structures before and after it. Those could stop at 0.05 eV/Å, so either may be a shelf and no true minimum.", "top_above_the_reactants_eV": {"covered": {"rev-vdW-DF2": 0.57, "r²SCAN+rVV10": 0.56, "optB88-vdW": 0.56, "RPBE": 0.73, "range": "0.17 eV, 28% of their mean size (0.01 eV without RPBE)"}}, "top_above_the_free_molecule_eV": {"covered": {"rev-vdW-DF2": -0.01, "r²SCAN+rVV10": -0.06, "optB88-vdW": -0.19, "RPBE": 1.21, "range": "1.40 eV, 381% of their mean size (0.18 eV without RPBE)", "signs": "differ, but only by RPBE's"}}, "rates": {"about": "By transition-state theory, at kT/h over the highest in free energy of the top and the two sides, with no tunnelling, diffusion or count of equivalent paths. Where two fragments meet, a constant is per site, and is to be multiplied by both coverages. The adsorbate's atoms vibrate harmonically on a rigid slab, with imaginary modes and those under 50 cm⁻¹ raised to that, which understates the entropy of what is loosely bound. They leave out the layer's own vibrations and the entropy of its arrangements. The products apart have no energy here, so no rise to them is counted.", "°C": [200, 300, 400], "forward": {"rev-vdW-DF2_zero_point_change_to_the_top_eV": -0.01, "rev-vdW-DF2_prefactor_over_the_top_at_300_°C_per_s": "5.3e+11", "log10_rate_constant_per_s": {"rev-vdW-DF2": [5.7, 6.8, 7.5], "r²SCAN+rVV10": [5.8, 6.8, 7.6], "optB88-vdW": [5.8, 6.8, 7.6], "RPBE": [4.0, 5.4, 6.3], "range": [1.8, 1.4, 1.3], "range_without_RPBE": [0.1, 0.0, 0.1]}}, "from_the_gas": {"about": "Of an ideal gas that is trapped at every collision, and then either leaves or takes this step, on 15 sites a nm². It assumes a free way to where the path begins, which may be a ready hole in the layer, so the real chance may be orders of magnitude lower.", "collisions_per_site_and_s_at_10_Pa": [5500.0, 5000.0, 4600.0], "log10_chance_per_collision_if_the_way_in_is_free": {"rev-vdW-DF2": [-6.0, -5.8, -5.7], "r²SCAN+rVV10": [-5.5, -5.4, -5.3], "optB88-vdW": [-4.1, -4.2, -4.3], "RPBE": [-19.1, -16.6, -14.9], "range": [15.0, 12.4, 10.6], "range_without_RPBE": [1.9, 1.6, 1.4]}}}, "in_rev-vdW-DF2": {"apart": {"TiCpCl3*": "no bond to the slab"}, "along_the_path": {"before": {"eV_against_the_top_on_the_structures_mesh": -0.54, "parting_Ti1–Cl12_Å": 2.24, "bonded": "no bond to the slab"}, "top": {"eV_against_the_top_on_the_structures_mesh": 0.0, "parting_Ti1–Cl12_Å": 3.19, "bonded": "Cl to 1 Si; Ti to a spectator's I"}, "after": {"eV_against_the_top_on_the_structures_mesh": -0.17, "parting_Ti1–Cl12_Å": 4.22, "bonded": "Cl to 1 Si; Ti to a spectator's I"}}, "at_the_top": {"bonds_to_the_slab_Å": {"Cl12–Si(s)": [2.19]}, "own_bonds_Å": {"Ti1–C2": 2.37, "Ti1–C4": 2.35, "C2–C4": 1.42, "Ti1–C6": 2.35, "C4–C6": 1.42, "Ti1–C8": 2.37, "C6–C8": 1.42, "Ti1–C10": 2.37, "C2–C10": 1.42, "C8–C10": 1.42, "Ti1–Cl13": 2.24, "Ti1–Cl14": 2.23}, "bader_charge_e": -0.28, "bader_charges_e": {"Ti1": 1.76, "C2": -0.13, "C4": -0.12, "C6": -0.12, "C8": -0.13, "C10": -0.14, "Cl12": -0.73, "Cl13": -0.53, "Cl14": -0.54}, "work_function_eV": {"the_layer_alone": 4.95, "with_it": 4.51}, "wavenumbers_cm-1": "37i 28 39 68 70 81 84 113 121 141 153 177 253 269 290 355 400 430 588 591 814 826 829 830 839 912 916 1012 1014 1057 1060 1129 1254 1361 1366 1429 1431 3132 3140 3147 3154 3166", "to_the_nearest_spectators_Å": ["Ti1–I(l) 2.80", "H11–I(l) 3.30", "Cl12–I(l) 3.70"], "structure_Å": "Ti1 0.00 0.00 4.16; C2 -0.95 -2.09 4.74; H3 -1.93 -2.35 4.35; C4 -0.69 -1.38 5.94; H5 -1.43 -1.00 6.63; C6 0.72 -1.21 6.04; H7 1.24 -0.67 6.83; C8 1.32 -1.81 4.91; H9 2.38 -1.81 4.67; C10 0.29 -2.35 4.10; H11 0.43 -2.86 3.15; Cl12 -2.18 -0.83 1.98; Cl13 1.52 1.50 4.83; Cl14 -1.84 1.21 4.54; Si(s) -1.66 -1.28 -0.10; I(l) 1.31 -0.08 1.69; I(l) 2.90 -4.42 1.62; I(l) -1.49 -4.41 1.38"}}, "notes": ["The two faces' tops are bound in unlike ways, so their difference includes a change of path.", "In RPBE the reactant lies above the free molecule at this structure, so barriers and rates from that state mean little there."], "doubts": ["The barrier to getting through the layer from the gas has no estimate here, and may be what limits this step."], "run_times": ["a search for a fragment's layers with the learned potential PET-MAD (90 atoms): 1,979 s on 16 vCPUs (AMD EPYC).", "anneals by molecular dynamics, and relaxations with a learned potential, and not DFT (79 atoms): 85 s on one shared H100.", "relaxations with a learned potential, and not DFT (79 atoms): 1 s on one shared H100.", "rev-vdW-DF2 relaxation of a slab in our DFT code, 5 runs (79 atoms): 54 to 131 s each on 16 vCPUs (AMD EPYC).", "rev-vdW-DF2 single point on a slab in our DFT code, with a search for lower electronic states, 4 runs (79 to 93 atoms): 38 to 461 s each on 16 vCPUs (AMD EPYC).", "a search for a fragment's poses with the learned potential PET-MAD (86 atoms): 881 s on 16 vCPUs (AMD EPYC).", "a search for a step's saddles with the learned potential PET-MAD, 2 runs (86 to 93 atoms): 1,390 to 2,122 s each on 16 vCPUs (AMD EPYC).", "a search for a fragment's poses among spectators with the learned potential PET-MAD (93 atoms): 770 s on 16 vCPUs (Intel Xeon).", "rev-vdW-DF2 search for a saddle and its ends in our DFT code, with the learned potential PET-MAD choosing the steps (93 atoms): 1,089 s on 16 vCPUs (Intel Xeon).", "r²SCAN+rVV10 single point on a slab in our DFT code, with a search for lower electronic states, 2 runs (79 to 93 atoms): 157 to 269 s each on 16 vCPUs (AMD EPYC, Intel Xeon).", "optB88-vdW single point on a slab in our DFT code, with a search for lower electronic states, 2 runs (79 to 93 atoms): 47 to 60 s each on 16 vCPUs (AMD EPYC).", "RPBE single point on a slab in our DFT code, with a search for lower electronic states, 2 runs (79 to 93 atoms): 39 to 82 s each on 16 vCPUs (AMD EPYC, Intel Xeon).", "rev-vdW-DF2 force constants of an adsorbate by finite differences in our DFT code, 3 runs (93 atoms): 333 to 617 s each on 16 vCPUs (AMD EPYC)."]}